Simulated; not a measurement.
{"formula": "Cu3Ti3NbO12", "space_group": "R-3", "property": "altermagnetism and spin splitting", "method": {"name": "r²SCAN", "program": "dft", "known_error": "Its classing of a given order agreed with a second analysis for all 137 antiferromagnets in our tests, so it is as sure as the calculated order and structure."}, "notes": ["These values belong to the calculated collinear order, which may well not be the real one, and another order would have others.", "The remaining notes are on the crystal's structure and ground state.", "Without a U, r²SCAN can turn an insulating oxide or halide with moments into a metal.", "r²SCAN can give a metal moments that are too large, or that the real one lacks, and can choose the wrong order."], "caution": "The crystal's structure or ground state is in some doubt; see the notes after the results.", "values": {"is_altermagnet": false, "largest_spin_moment_within_a_sphere_μB": 0.63}, "structure": {"cell": {"a": 10.466, "c": 6.35}, "sites": [["Cu", "9d", 0.5, 0, 0.5], ["Ti", "9e", 0.5, 0, 0], ["Nb", "3a", 0, 0, 0], ["O", "18f", 0.0144, 0.1646, 0.1727], ["O", "18f", 0.0447, 0.2697, 0.5891]], "relaxed_in": "r²SCAN", "starting_structure": "a calculated one from the Materials Project"}, "ground_state": {"method": "r²SCAN", "program": "dft", "energy_above_hull_meV_per_atom": 53, "magnetic_order": "antiferromagnetic"}, "notes_on_the_results": {"notes": ["In the calculated order, spins are parallel out to 3.69 Å, and opposed in all of the Cu–Cu pairs at 5.20 Å and in none at 5.23 Å. The real crystal's pattern can be another.", "It isn't an altermagnet, since a translation takes one spin's atoms to the other's, which makes the two spins' bands the same at every k-point. None of the orders that were searched is one.", "The remaining notes are on the crystal's structure and ground state.", "In its magnetic order, a distortion strains the crystal by up to 1.1% and shifts atoms by up to 0.04 Å, which is averaged out in the structure that is given."]}}